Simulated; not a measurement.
{"formula": "Mn5(SO3)2(SO4)(OH)4·2H2O", "space_group": "P2_1/m", "property": "orbital make-up of the electronic states", "method": {"name": "r²SCAN+U (U = 1.7 eV on Mn), with Löwdin's projections of the states", "program": "our DFT code", "known_error": "In our tests on eleven compounds of Cr to Ni, VASP's U, which acts on other orbitals than our DFT code's, gave the d states 1 to 9 points more of the valence edge, in one made the lowest empty state another band's, and moved the d states' centre up by up to 0.4 eV and the anion's p down by up to 0.6 in the five where those were compared, while another choice of orbitals often changes a share by 10 to 60% of itself."}, "notes": ["Our DFT code projects the states on free atoms' orbitals, made orthogonal by Löwdin's method, and our own script averages over energy, so counts and shares are approximate.", "A shell's centre is the mean energy of the middle 80% of its filled states, over all its element's atoms, and its marks are the means around their 10% and 90% points. Its count includes its share of the bonds, so a formally empty shell has one too.", "What a shell has below the lowest energy that is counted, as in the 2s bands of N, O and F, is left out, so its count can be short.", "Energies are from the valence-band top, and states are counted down to −12 eV. A shell may have gaps between its marks, so its centre is a mean and needn't be a level. Weight in a distant band can pull a mark far out, and the centre too.", "The U lowers the filled states of the shell that it acts on and raises the empty ones, so these figures depend on its size.", "The shares of the highest filled and the lowest empty state are means over any states that are degenerate with them. Those within 0.3 eV can differ, since a flatter band nearby can outweigh that state.", "The remaining notes are on the crystal's structure and ground state.", "In our tests on oxides of divalent Mn or Ni, the gap in r²SCAN with a U was mostly too narrow, by up to 1.8 eV.", "r²SCAN+U can choose the wrong magnetic order, or give one to a crystal that really has none."], "caution": "Some of these results are doubtful; see the notes after them.", "values": {"filled_shells": {"Mn 3d": {"electrons_per_atom": 5.2, "centre_eV": -2.53, "lower_mark_eV": -5.1, "upper_mark_eV": -0.7}, "H 1s": {"electrons_per_atom": 0.3, "centre_eV": -8.0, "lower_mark_eV": -9.7, "upper_mark_eV": -5.7}, "S 3p": {"electrons_per_atom": 1.8, "centre_eV": -6.64, "lower_mark_eV": -8.5, "upper_mark_eV": -1.6}, "O 2p": {"electrons_per_atom": 5.0, "centre_eV": -4.75, "lower_mark_eV": -8.5, "upper_mark_eV": -2.0}}, "shares_within_0.3_eV_of_the_valence_band_top_percent": {"Mn 3d": 46, "O 2p": 44, "S 3p": 4, "the rest": 6}, "shares_within_0.3_eV_of_the_conduction_band_bottom_percent": {"H 1s": 13, "Mn 3d": 11, "O 2p": 6, "S 3p": 5, "the rest": 65}, "shares_of_the_highest_filled_state_percent": {"Mn 3d": 51, "O 2p": 46, "the rest": 3}, "shares_of_the_lowest_empty_state_percent": {"H 1s": 14, "Mn 3d": 8, "S 3p": 5, "O 2p": 4, "the rest": 69}, "other_spins_edge_below_the_valence_band_top_eV": 0.28, "other_spins_edge_above_the_conduction_band_bottom_eV": 0.12, "top_and_bottom_have_opposite_spins": false}, "structure": {"cell": {"a": 7.584, "b": 8.572, "c": 10.863, "beta": 101.24}, "sites": [["Mn", "2e", 0.0541, 0.25, 0.1098], ["Mn", "4f", 0.0558, 0.0496, 0.36], ["Mn", "4f", 0.3092, 0.0511, 0.8943], ["H", "2e", 0.3134, 0.25, 0.3389], ["H", "2e", 0.3785, 0.25, 0.0797], ["H", "4f", 0.0306, 0.5624, 0.1321], ["H", "4f", 0.4107, 0.5153, 0.3354], ["H", "4f", 0.374, 0.6209, 0.4472], ["S", "2e", 0.2362, 0.25, 0.6129], ["S", "2e", 0.648, 0.25, 0.3107], ["S", "2e", 0.669, 0.25, 0.8851], ["O", "2e", 0.1857, 0.25, 0.3049], ["O", "2e", 0.2519, 0.25, 0.7559], ["O", "2e", 0.2702, 0.25, 0.0156], ["O", "2e", 0.5706, 0.25, 0.4258], ["O", "2e", 0.8477, 0.25, 0.3424], ["O", "2e", 0.8734, 0.25, 0.9306], ["O", "4f", 0.0375, 0.5232, 0.841], ["O", "4f", 0.1156, 0.108, 0.5672], ["O", "4f", 0.3178, 0.5571, 0.3757], ["O", "4f", 0.3983, 0.6079, 0.0495], ["O", "4f", 0.4155, 0.6078, 0.7622]], "relaxed_in": "r²SCAN+U (U = 1.7 eV on Mn)", "starting_structure": "a measured one from the Crystallography Open Database"}, "ground_state": {"method": "r²SCAN+U", "program": "our DFT code", "energy_above_hull_meV_per_atom": 31, "magnetic_order": "ferrimagnetic", "kind_of_order_is_decided_in_this_method": false}, "notes_on_the_results": {"notes": ["The rest of the states lies in shells that aren't named, such as most elements' outer s, or in no orbital, as between the atoms. At the conduction-band bottom it is so large that the named shells are a poor description. Most metals' empty p shells aren't projected on, so their neighbours' counts and shares take in part of that weight.", "The remaining notes are on the crystal's structure and ground state.", "The magnetic order is undecided, since the lowest states are too close to rank with confidence."]}, "run_times": {"this_property": ["Our DFT code, r²SCAN+U single point with density of states (64 atoms, 36 k-points, 336-point k-mesh for the density of states, spin-polarised): 6.6 min on 16 vCPUs (AMD EPYC)."]}}